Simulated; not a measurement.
{"what": "the Mg 2p and O 1s XPS lines at a defect", "defect": "Mg in place of Hf", "place": "3.0 Å from the electrode's outer plane at interface 1", "stack": "orthorhombic Hf₀.₅Zr₀.₅O₂ between TiN(111) electrodes with 5.6 more O per nm²", "model": "The clean cell has 374 atoms and an area of 160 Å², with sides of 15.2 and 10.5 Å. It repeats the electrode and the oxide with no vacuum, so it's a shorted capacitor with two interfaces, whose outer planes of metal are 18.1 Å apart. The electrode is 7 atomic planes of rock-salt TiN(111), ending in Ti. It's strained by +1.6% and +1.3% in the plane, to fit the oxide, which has r²SCAN's lattice. The oxide has 9 O atoms beyond its formula for each interface. Its interior is polarised across the layers, from interface 2 towards interface 1, and its planes of Hf and Zr alternate. From interface 1 to 2, its planes of 12 cations have 20, 24, 25, 24, 24, 24 and 21 O atoms before, between and after them. The oxide's first layer at interface 1 is polarised the other way, which makes a head-to-head wall about 5 Å in, with an extra O atom. The learned potential PET-MAD annealed its faces from 2200 K, with springs that kept the electrode whole and the layers from mixing. r²SCAN took the lowest of 3 such stacks, tried 14 local disturbances on it (none of the last round lowered it by over 0.06 eV), and relaxed its atoms and period. It is one model, and a real interface has many structures. The Zr atoms at the head-to-head wall can trap electrons, which then count in the charge state of a defect beside them.", "method": "XPS binding energies by ΔSCF in VASP 6.6.1, with plane waves to 420 eV and PAW potentials, in the meta-GGA r²SCAN, the meta-GGA LAK and the GGA PBEsol, each self-consistent. A binding energy is the total energy with one core electron taken from one atom, less the ground state's, with the atoms held. The valence electrons relax about the hole. The hole is spherical and has no spin, and the other core electrons are frozen, so there are no multiplets, spin–orbit splittings, satellites or widths. The structures were relaxed beforehand in our DFT code's r²SCAN. The runs have the one k-point (¼, ¼, 0), 0.2 eV of Gaussian smearing and no spin. The electron goes to the Fermi level, so the cell stays neutral. The hole's periodic images are removed by this study's own model of a Gaussian charge between grounded plates, with the oxide's calculated optical permittivity. The metal's electrons screen the hole, partly on its own atom, whose gain is counted in the bands within about 1 eV of the Fermi level. Holes are made only in the metal and within about 5.5 Å of it, since in so small a cell a further one and its images can pull the oxide's conduction band down to the Fermi level. The defect has the lowest form that a search found near its site, from starts that were built by rule or proposed by learned potentials. It's named as it was built, and its bonds show what it became. Only a few of the added and near atoms have a hole. Most near ones were picked for a bond to an added atom or for the largest change of their potential in our DFT code, so they aren't typical. The Fermi level sets its charge. Its own images are removed by that model too, with the static permittivity and a charge that is fitted to the far atoms' levels. The PAW files are Hf_sv_GW, Mg_GW, N, O, Ti_sv and Zr_sv. Where mixing didn't settle, a run went on by direct minimisation, and any error from FEXCP is that first try's.", "known_errors": "Against measurements, this study's HSE06 values (r²SCAN's at metals) were off on average by 0.32 eV (28.4%) in 55 shifts of atoms at interfaces or defects (with the right sign in 50 of the 51 of 0.3 eV or more), 0.33 eV (12.1%) in 16 shifts between layers (with the right sign in 16 of the 16 of 0.3 eV or more) and 0.42 eV (42% of a typical shift of 1 eV) in 38 lines counted from another element's or from a metal's Fermi level. Our marks are 25% with nine right signs in ten for each of the first two groups, and 0.5 eV for the third. By those, the first misses. Without GeO₂'s values, whose miss led us to change Ge's PAW file, the first group was 0.29 eV (26.6%) off, and the first misses. 49 more measured values have no calculated one. A measured peak's assignment to a bonding is itself often inferred, and some were measured on another shell, as Ga's and Ge's 3d. Of the shifts in the first two groups, O's 12 were 0.50 eV (32.1%) off. As a test of the frozen core, HSE06's shifts between gas molecules were set against all-electron ΔSCF in PySCF: Mg 2p was, in one shift, 0.18 eV (11%) too large; O 1s was, on average over 15 shifts, 0.02 eV (1%) off. The oxide's binding energies include this model's interface dipole, and are probably too high: against 18 measurements, such stacks' barriers for electrons in our DFT code's HSE06 were 0.8 eV off on average (25%) with oxidised interfaces and 1.3 eV (42%) with stoichiometric ones, mostly too low. In r²SCAN, in two stacks on Ru, a 4 × 4 mesh of k-points lowered the metal's line by 0.12 to 0.13 eV, which can be most of a metal atom's shift, and six of the oxide's by up to 0.06 eV (6% of a shift of 1 eV). In four stacks, twice the area moved eight of the oxide's lines by −0.07 to +0.12 eV. It raised most those whose hole draws part of an electron into the oxide, as happens where the barrier is low. ", "notes": ["The oxide's first layer at interface 1 is polarised the other way, which makes a head-to-head wall about 5 Å in, with an extra O atom. The Zr atoms at the head-to-head wall can trap electrons, which then count in the charge state of a defect beside them.", "No value is given where the hole and its periodic images pull an empty level of the oxide down to the Fermi level, and so draw electrons from the metal, which sudden photoemission need not do. That is so in r²SCAN, LAK and PBEsol for O186 in the clean stack, O174 in the clean stack and O165 in the clean stack, and in LAK for O165 with the defect."], "conventions": "A shift is positive where the binding energy is higher, and counts from a layer's mean line in the clean stack: O 1s from that of the orthorhombic Hf₀.₅Zr₀.₅O₂. A mean line is that of the layer's regular inner atoms, with their mean initial state and the mean screening of up to three of them. In the oxide they are those 3 to 5.5 Å from the metal, which screens them more than it would a thick film, and so unevenly that this zero is uncertain by a few tenths of an eV. A shift's initial-state part is that of the core's Kohn–Sham level in the ground state, and its final-state part is the rest, which comes from how the hole is screened. Each binding energy is calculated as a difference from the same line in a gas, and put on an absolute scale by the measured Mg 2p at 57.64 eV in Mg (as given in de Jesus Oliveira Araújo, J. Mol. Model., 32, 408, 2026) and O 1s at 539.9 eV in H₂O (as given in Huang, J. Chem. Theory Comput., 20, 7990, 2024). A shift uses no measured value. Bader charges are our DFT code's, in r²SCAN, without the hole. Atoms keep their numbers in the clean stack. A depth counts from the plane that divides two layers, which an interface's own atoms can lie on either side of. Added atoms follow the last. A change is an atom's binding energy with the defect, less its own in the clean stack. Places in Å count from the defect's centre, with z across the layers.", "mean_lines_of_the_clean_stack": [{"line": "O 1s", "layer": "orthorhombic Hf₀.₅Zr₀.₅O₂", "inner_atoms": 49, "of_which_a_hole_counts_in_the_mean": 1, "shift_eV": "the zero", "O 1s binding energy from the Fermi level, eV": {"r²SCAN": 531.78, "LAK": 531.75, "PBEsol": 531.77}, "standard_deviation_of_their_initial_state_shifts_in_PBEsol_eV": 0.37, "part of the line that is screening by the other layers, in the continuum model, eV": -0.31}], "the_same_atoms_in_the_clean_stack": [{"atom": "O165", "place": "3.8 Å into the orthorhombic Hf₀.₅Zr₀.₅O₂ from the electrode's outer plane at interface 1", "bonds_angstrom": {"Hf163": 2.102, "Zr190": 2.126, "Hf154": 2.141, "Zr199": 2.22}, "bader_charge": -1.36}, {"atom": "O186", "place": "3.7 Å into the orthorhombic Hf₀.₅Zr₀.₅O₂ from the electrode's outer plane at interface 1", "bonds_angstrom": {"Hf163": 2.068, "Zr198": 2.198, "Hf161": 2.248, "Zr197": 2.281}, "bader_charge": -1.39}], "with_the_defect": [{"place": "3.0 Å into the orthorhombic Hf₀.₅Zr₀.₅O₂ from the electrode's outer plane at interface 1", "new_bonds_angstrom": {"O165–Mg375": 2.11, "O167–Mg375": 2.09, "O185–Mg375": 2.2, "O186–Mg375": 2.09, "O365–Mg375": 2.01}, "atoms_with_a_hole": [{"atom": "Mg375", "which": "added", "place": "3.0 Å into the orthorhombic Hf₀.₅Zr₀.₅O₂ from the electrode's outer plane at interface 1", "bonds_angstrom": {"O365": 2.008, "O186": 2.086, "O167": 2.089, "O165": 2.11, "O185": 2.198}, "bader_charge": 1.77, "Mg 2p binding energy from the Fermi level, eV": {"r²SCAN": 51.59, "LAK": 51.95, "PBEsol": 51.12}, "its_gain_of_electrons_with_the_hole_in_r²SCAN": 0.08}, {"atom": "O165", "which": "bonded to the added Mg", "place": "3.8 Å into the orthorhombic Hf₀.₅Zr₀.₅O₂ from the electrode's outer plane at interface 1", "bonds_angstrom": {"Hf154": 2.095, "Zr190": 2.1, "Mg375": 2.11, "Zr199": 2.189}, "bader_charge": -1.39, "O 1s shift, eV": {"r²SCAN": -0.14, "PBEsol": -0.14}, "parts_of_PBEsol's_shift_eV": {"initial_state": -0.13, "final_state": -0.01}, "O 1s binding energy from the Fermi level, eV": {"r²SCAN": 531.64, "PBEsol": 531.63}, "its_gain_of_electrons_with_the_hole_in_r²SCAN": 0.01}, {"atom": "O186", "which": "bonded to the added Mg", "place": "3.8 Å into the orthorhombic Hf₀.₅Zr₀.₅O₂ from the electrode's outer plane at interface 1", "bonds_angstrom": {"Mg375": 2.086, "Zr198": 2.116, "Hf161": 2.125, "Zr197": 2.219}, "bader_charge": -1.43, "O 1s shift, eV": {"r²SCAN": -0.08, "LAK": -0.07, "PBEsol": -0.05}, "parts_of_PBEsol's_shift_eV": {"initial_state": -0.09, "final_state": 0.04}, "O 1s binding energy from the Fermi level, eV": {"r²SCAN": 531.7, "LAK": 531.68, "PBEsol": 531.72}, "its_gain_of_electrons_with_the_hole_in_r²SCAN": 0.0}], "near_atoms_angstrom": {"Mg375": [0.0, 0.0, 0.0], "O365": [0.09, -0.92, -1.78], "O186": [-1.34, -1.37, 0.83], "O167": [1.45, -1.34, 0.68], "O165": [1.38, 1.38, 0.8], "O185": [-1.14, 1.43, 1.22], "O150": [-1.4, 1.58, -1.67], "O362": [1.68, 1.73, -1.76], "Ti136": [0.1, 0.77, -2.97], "Zr197": [0.21, -2.37, 2.06], "Zr190": [2.38, 0.06, 2.08], "Zr198": [-2.13, -0.16, 2.37], "Hf162": [-2.54, 2.3, -0.12], "Zr199": [0.23, 2.78, 2.03], "O172": [-3.41, 0.72, 0.89], "O360": [-3.06, -1.2, -1.52], "Ti135": [-1.38, -1.86, -2.93]}, "PBEsol's initial-state changes of the near atoms' lines, with no hole, eV": {"O365 1s": -0.46, "O186 1s": -0.57, "O167 1s": -0.54, "O165 1s": -0.61, "O185 1s": -0.46, "O150 1s": -0.42, "O362 1s": -0.27, "Ti136 2p": 0.18, "Zr197 3d": -0.36, "Zr190 3d": -0.25, "Zr198 3d": -0.38, "Hf162 4f": -0.16, "Zr199 3d": -0.18, "O172 1s": -0.11, "O360 1s": -0.1, "Ti135 2p": 0.09}}], "median minutes for one hole on 32 CPUs, with each functional starting from the last one's orbitals": {"PBEsol": 22.6, "r²SCAN": 17.0, "LAK": 14.8}, "run_times": ["single points of the ground state in VASP, in PBEsol, then r²SCAN, then LAK, 2 runs (374 atoms): 4,292 to 4,543 s each on 32 vCPUs (AMD EPYC).", "single points with a core hole in VASP, in PBEsol, then r²SCAN, then LAK, 7 runs (374 atoms): 2,858 to 10,112 s each on 32 vCPUs (AMD EPYC, Intel Xeon)."]}